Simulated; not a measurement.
{"material": "amorphous SiO₂/largely crystalline HfO₂ with an oxide layer of 50% Hg and 50% Zr", "family": "dipole layers between amorphous silica and largely crystalline hafnia", "design": {"dopant": "Zr", "codopant": "Hg", "share": 50}, "added_cations_1e14_per_cm2": {"Hg": 3.63, "Zr": 3.63}, "method": "Learned potentials made this structure. NEP89 quenched the two films, and PET-MAD relaxed them, and then, with every mass set to 25 u, melted the middle of the stack at 5000 K, held it at 3200 K for 4.5 ps, cooled it to 1400 K in 9 ps and then to 100 K, and relaxed it. r²SCAN at 500 eV (PAW, Γ point, dipole correction) then relaxed it for up to 12 steps, towards 0.12 eV/Å. Atoms tagged 0 stayed where the potentials put them, and those tagged 2 moved as one body. The undoped stacks' and crystalline oxides' values were calculated beforehand in the DFT code, with the same PAW files. A threshold shift is the vacuum step of a blank, which is the same stack with a layer of HfO₂, less this stack's.", "check_against_measurements": "This method missed its check: for six elements, differences between mean shifts were 0.32 V off, where 0.25 was allowed and predicting no change gives 0.44. That supports a large change's direction, and not its size. The other quantities are unchecked. No measured shift was compared for Hg. No measured shift was compared for Zr.", "limits": "There is no silicon channel, gate metal or fixed charge, and the layer was put at the interface by hand. The potentials have no explicit long-range electrostatics. PET-MAD's energies favour large dipoles more than r²SCAN's do, so it probably exaggerates differences between layers. The slab's free faces can set its gap. The melt's height is fixed by an assumed volume for each oxide, which the added thickness mostly repeats.", "note": "This is one small glass. Its step scatters from glass to glass by 0.6 to 1.2 V, depending on the layer, so only the mean of many is a prediction. A state's shares are as the DFT code divides it among the atoms, and another division would give other shares.", "zero_of_the_shifts": "The blank only adds HfO₂ to HfO₂, which should shift nothing, yet its vacuum step lies 0.26 ± 0.05 V from that of the stack with no layer, for an unknown cause. So the zero of these shifts is unsure by about that much, and those from the blank were mostly more negative than the measured ones.", "r2SCAN": {"vacuum_step_hafnia_less_silica_eV": -0.074, "slab_gap_eV": 1.521, "highest_filled_state_shares": {"O": 0.94, "Si": 0.0, "Hf": 0.06, "Zr": 0.0, "Hg": 0.0}, "lowest_empty_state_shares": {"O": 0.47, "Si": 0.03, "Hf": 0.0, "Zr": 0.02, "Hg": 0.48}, "threshold_shift_V": -1.071, "largest_force_left_eV_per_angstrom": 0.718, "dopants": {"Hg": {"effective_coordination_number": 2.33, "oxygen_bond_angstrom": 2.079, "share_of_its_oxygens_on_Si": 0.56, "share_of_its_oxygens_on_Hf": 0.22}, "Zr": {"effective_coordination_number": 5.34, "oxygen_bond_angstrom": 2.091, "share_of_its_oxygens_on_Si": 0.21, "share_of_its_oxygens_on_Hf": 0.74}}, "Si_O_Si_bridges": 43, "oxygens_on_one_Si": 10, "O_O_bonds": 0}, "structure_from_the_learned_potentials": {"cell_angstrom": [10.5, 10.5, 29.0], "elements": "O O O O O O O O O Si O O Si Si O Si Si Si O O O O O O O Si O O O O O Si O O O O O O O O O O Si Si Si O Si O O O Si O O O Si Si O O Si Si Si O Si O Si Si O O Si O Si Si O Hf O O Hf Hf Hf O O Hf Hf O O O O Hf O O O O Hf Hf Hf Hf Hf O O O O Hf Hf O O O Hf O Hf O O O Hf Hf O O Hf O O Hf O Hf O O O Hf Hf O O O O O O Hf O O O O O O O O O O Zr O O O Hg O O O O O Hg Hg Zr O Zr Hg Zr O O O", "tags": "01101110110101000101001000100111001000011100110111111101000100000100111121112212122111121122111111222112222212221121222222121221111122122212111111111111111111111111", "positions_angstrom": [[2.528, 2.356, 7.77], [2.629, 8.744, 10.636], [8.63, 10.304, 10.573], [9.384, 2.866, 5.497], [3.181, 4.012, 13.026], [0.222, 4.23, 11.804], [6.898, 3.937, 16.339], [5.701, 1.542, 8.155], [4.922, 1.93, 10.684], [1.51, 7.786, 9.916], [9.777, 0.232, 5.767], [1.308, 6.371, 10.715], [1.121, 2.605, 8.544], [8.063, 1.216, 11.096], [4.651, 5.591, 5.227], [5.046, 5.304, 8.382], [5.757, 1.38, 6.542], [9.075, 9.064, 9.649], [10.267, 6.33, 7.583], [0.862, 4.354, 14.88], [6.161, 8.542, 7.885], [0.676, 4.146, 8.387], [4.2, 7.798, 12.547], [8.3, 8.687, 6.215], [2.06, 7.514, 8.368], [2.782, 2.344, 6.151], [9.901, 1.614, 15.08], [6.246, 7.569, 5.442], [6.214, 5.723, 7.35], [7.823, 7.981, 9.711], [0.029, 8.455, 10.093], [10.375, 5.693, 11.215], [2.756, 3.814, 5.464], [6.211, 10.37, 6.068], [7.421, 2.199, 9.967], [10.495, 1.789, 7.703], [9.468, 9.701, 8.221], [2.093, 6.323, 6.058], [4.251, 1.66, 5.929], [5.388, 8.904, 10.366], [1.023, 2.243, 10.14], [5.458, 4.36, 14.179], [6.706, 8.83, 6.388], [8.045, 3.649, 6.084], [4.116, 8.858, 11.37], [4.796, 1.931, 13.402], [3.29, 5.213, 6.046], [7.964, 5.126, 14.286], [3.886, 8.48, 15.921], [5.254, 6.563, 9.438], [4.244, 3.324, 14.045], [5.511, 3.985, 9.205], [4.175, 10.346, 12.071], [3.519, 2.928, 15.461], [1.117, 7.121, 7.097], [5.202, 1.143, 12.072], [1.428, 1.684, 5.503], [7.371, 4.934, 5.255], [9.78, 4.975, 8.349], [0.357, 2.619, 11.612], [6.162, 5.963, 5.744], [6.855, 2.518, 6.107], [9.676, 9.382, 6.651], [8.59, 4.231, 7.524], [10.389, 1.69, 6.071], [6.202, 7.927, 9.359], [3.717, 4.89, 7.576], [0.492, 8.458, 6.405], [6.595, 4.979, 15.168], [9.424, 5.415, 9.891], [5.88, 2.442, 9.475], [9.99, 7.62, 13.674], [3.503, 9.041, 23.773], [3.578, 3.785, 17.615], [4.1, 0.317, 17.576], [3.179, 5.452, 16.237], [1.754, 2.64, 23.342], [1.755, 7.889, 23.34], [0.277, 4.205, 18.461], [7.006, 6.6, 23.709], [5.286, 2.711, 17.889], [3.503, 5.225, 22.242], [5.254, 7.888, 23.341], [1.518, 2.962, 17.205], [2.085, 0.45, 15.066], [1.574, 10.433, 18.269], [8.674, 8.313, 18.037], [0.008, 10.475, 22.242], [7.492, 9.746, 15.758], [10.421, 0.235, 20.186], [0.002, 3.791, 23.766], [5.253, 9.355, 21.953], [1.836, 1.3, 19.698], [5.102, 1.486, 19.504], [5.52, 8.573, 19.81], [10.141, 9.63, 18.454], [6.816, 4.194, 18.396], [7.204, 7.93, 20.298], [0.005, 6.601, 23.709], [3.506, 1.351, 23.715], [1.755, 4.104, 21.951], [7.525, 7.599, 16.576], [1.306, 6.068, 15.865], [8.757, 9.359, 21.949], [1.757, 1.378, 21.761], [8.758, 6.63, 21.754], [8.754, 2.638, 23.335], [0.005, 9.042, 23.766], [8.867, 1.885, 19.624], [7.002, 3.789, 23.762], [5.251, 1.376, 21.755], [7.006, 1.349, 23.706], [8.625, 6.77, 19.566], [1.731, 6.919, 19.472], [5.254, 6.627, 21.757], [5.877, 8.147, 17.816], [5.253, 2.639, 23.336], [8.754, 4.108, 21.947], [8.76, 1.379, 21.753], [0.004, 5.224, 22.24], [1.757, 6.626, 21.757], [7.005, 10.473, 22.24], [8.862, 0.638, 18.128], [3.504, 3.792, 23.768], [2.008, 7.581, 17.432], [7.004, 5.224, 22.24], [3.504, 10.474, 22.246], [10.425, 5.506, 20.033], [0.935, 7.216, 14.282], [8.882, 7.764, 14.877], [0.308, 2.671, 19.802], [3.555, 0.146, 20.206], [1.757, 9.353, 21.949], [8.756, 7.891, 23.337], [6.346, 10.405, 19.837], [3.504, 6.599, 23.712], [0.005, 1.35, 23.712], [5.252, 4.106, 21.946], [3.695, 7.576, 19.37], [7.005, 9.04, 23.766], [7.253, 5.26, 20.13], [10.447, 5.717, 17.185], [3.288, 2.661, 19.402], [4.951, 5.218, 18.164], [9.369, 10.123, 15.145], [9.326, 2.002, 11.744], [8.863, 3.517, 18.365], [6.914, 2.522, 19.773], [1.668, 10.294, 12.95], [0.168, 9.49, 16.399], [6.046, 6.434, 15.698], [6.828, 0.865, 12.136], [10.106, 9.27, 13.33], [2.223, 5.084, 18.805], [5.807, 0.052, 16.555], [8.885, 3.377, 14.7], [1.436, 2.512, 15.181], [0.073, 8.013, 19.651], [4.185, 6.982, 17.261], [3.608, 5.926, 12.724], [2.516, 9.713, 16.591], [7.782, 6.027, 17.799], [9.718, 6.689, 12.339], [1.216, 2.006, 12.84]]}, "structure_after_r2SCAN": {"cell_angstrom": [10.5, 10.5, 29.0], "elements": "O O O O O O O O O Si O O Si Si O Si Si Si O O O O O O O Si O O O O O Si O O O O O O O O O O Si Si Si O Si O O O Si O O O Si Si O O Si Si Si O Si O Si Si O O Si O Si Si O Hf O O Hf Hf Hf O O Hf Hf O O O O Hf O O O O Hf Hf Hf Hf Hf O O O O Hf Hf O O O Hf O Hf O O O Hf Hf O O Hf O O Hf O Hf O O O Hf Hf O O O O O O Hf O O O O O O O O O O Zr O O O Hg O O O O O Hg Hg Zr O Zr Hg Zr O O O", "tags": "01101110110101000101001000100111001000011100110111111101000100000100111121112212122111121122111111222112222212221121222222121221111122122212111111111111111111111111", "positions_angstrom": [[2.528, 2.356, 7.77], [2.636, 8.664, 10.66], [8.686, 10.262, 10.567], [9.384, 2.866, 5.497], [3.023, 3.868, 13.282], [0.325, 4.144, 11.755], [7.09, 3.605, 15.876], [5.701, 1.542, 8.155], [4.93, 1.859, 10.64], [1.53, 7.731, 9.92], [9.777, 0.232, 5.767], [1.352, 6.269, 10.622], [1.121, 2.605, 8.544], [8.089, 1.172, 11.063], [4.651, 5.591, 5.227], [5.046, 5.304, 8.382], [5.757, 1.38, 6.542], [9.098, 9.021, 9.642], [10.267, 6.33, 7.583], [0.851, 4.182, 15.309], [6.161, 8.542, 7.885], [0.676, 4.146, 8.387], [4.269, 7.598, 12.451], [8.3, 8.687, 6.215], [2.06, 7.514, 8.368], [2.782, 2.344, 6.151], [10.248, 1.48, 14.987], [6.246, 7.569, 5.442], [6.214, 5.723, 7.35], [7.841, 7.948, 9.678], [0.044, 8.39, 10.07], [10.434, 5.598, 11.167], [2.756, 3.814, 5.464], [6.211, 10.37, 6.068], [7.442, 2.161, 9.938], [10.495, 1.789, 7.703], [9.468, 9.701, 8.221], [2.093, 6.323, 6.058], [4.251, 1.66, 5.929], [5.398, 8.868, 10.354], [1.059, 2.174, 10.098], [5.524, 4.311, 13.83], [6.706, 8.83, 6.388], [8.045, 3.649, 6.084], [4.133, 8.745, 11.378], [4.84, 1.836, 13.289], [3.29, 5.213, 6.046], [8.086, 4.725, 13.751], [4.143, 8.139, 15.585], [5.245, 6.557, 9.42], [4.375, 3.218, 13.96], [5.517, 3.974, 9.197], [4.228, 10.225, 12.063], [3.846, 2.74, 15.417], [1.117, 7.121, 7.097], [5.229, 1.01, 11.993], [1.428, 1.684, 5.503], [7.371, 4.934, 5.255], [9.78, 4.975, 8.349], [0.405, 2.534, 11.566], [6.162, 5.963, 5.744], [6.855, 2.518, 6.107], [9.676, 9.382, 6.651], [8.59, 4.231, 7.524], [10.389, 1.69, 6.071], [6.216, 7.907, 9.356], [3.717, 4.89, 7.576], [0.492, 8.458, 6.405], [6.81, 4.721, 14.753], [9.422, 5.352, 9.889], [5.897, 2.43, 9.476], [10.244, 7.381, 13.657], [3.85, 8.515, 23.396], [3.954, 3.41, 17.448], [4.507, -0.036, 17.259], [3.284, 5.256, 16.006], [2.101, 2.114, 22.966], [2.101, 7.363, 22.964], [0.593, 3.741, 18.051], [7.353, 6.074, 23.333], [5.669, 2.316, 17.63], [3.85, 4.699, 21.866], [5.601, 7.362, 22.965], [1.912, 2.384, 17.078], [2.415, 0.376, 14.852], [1.997, 10.058, 17.975], [9.073, 7.916, 17.787], [0.354, 9.949, 21.865], [7.824, 9.256, 15.426], [10.703, -0.232, 19.769], [0.349, 3.265, 23.39], [5.6, 8.829, 21.576], [2.235, 0.956, 19.342], [5.505, 0.961, 19.162], [5.853, 8.006, 19.54], [10.73, 8.984, 18.198], [7.208, 3.72, 17.998], [7.544, 7.347, 19.921], [0.352, 6.075, 23.332], [3.852, 0.825, 23.338], [2.102, 3.578, 21.574], [7.889, 7.175, 16.345], [1.484, 6.045, 15.789], [9.103, 8.833, 21.572], [2.103, 0.852, 21.384], [9.104, 6.104, 21.378], [9.101, 2.112, 22.959], [0.352, 8.516, 23.39], [9.28, 1.323, 19.185], [7.348, 3.263, 23.386], [5.598, 0.85, 21.378], [7.352, 0.823, 23.329], [9.048, 6.26, 19.233], [2.006, 6.36, 19.162], [5.601, 6.101, 21.381], [6.189, 7.758, 17.525], [5.599, 2.113, 22.96], [9.1, 3.582, 21.571], [9.106, 0.853, 21.376], [0.35, 4.698, 21.864], [2.104, 6.1, 21.381], [7.351, 9.947, 21.864], [9.476, 0.117, 17.486], [3.851, 3.266, 23.392], [2.321, 7.398, 17.263], [7.35, 4.698, 21.864], [3.851, 9.948, 21.87], [10.752, 4.918, 19.754], [1.309, 6.966, 13.967], [9.377, 6.985, 14.962], [0.609, 2.246, 19.456], [3.907, -0.325, 19.835], [2.104, 8.827, 21.572], [9.102, 7.365, 22.961], [6.738, 9.866, 19.534], [3.851, 6.074, 23.336], [0.351, 0.824, 23.336], [5.598, 3.58, 21.57], [4.042, 7.012, 19.052], [7.352, 8.514, 23.389], [7.637, 4.702, 19.73], [10.946, 5.68, 17.451], [3.754, 2.224, 19.189], [5.338, 4.848, 17.725], [9.642, 10.146, 15.526], [9.365, 1.961, 11.682], [9.237, 2.952, 17.843], [7.379, 1.951, 19.348], [1.349, 10.157, 12.962], [0.656, 9.012, 16.086], [6.37, 6.165, 15.378], [6.852, 0.778, 12.059], [10.106, 9.032, 13.479], [2.594, 4.528, 18.596], [6.136, -0.454, 16.182], [9.115, 3.125, 14.422], [1.737, 2.398, 14.992], [0.42, 7.539, 19.562], [4.502, 6.655, 16.96], [3.499, 5.804, 12.8], [2.888, 9.484, 16.251], [8.207, 5.54, 17.436], [9.82, 6.598, 12.268], [1.296, 1.887, 12.737]]}, "run_times": ["melt and quench of 2 cells with the learned potential PET-MAD, 64 runs (164 atoms): 2,432 to 6,068 s each on 4 vCPUs (AMD EPYC, Intel Xeon).", "r²SCAN relaxation, 117 runs (164 atoms): 139 to 2,108 s each on 16 vCPUs (AMD EPYC, Intel Xeon).", "HSE06 single point, 2 runs (164 atoms): 415 to 482 s each on 16 vCPUs (AMD EPYC)."]}